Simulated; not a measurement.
{"formula": "GdPtGe2", "space_group": "Immm", "property": "Bader charges", "method": {"name": "r²SCAN, with Bader's analysis of the density", "program": "our DFT code", "known_error": "In our tests on over 100 crystals, our DFT code's and VASP's mean charges of an element differed by 0.01 e in the median, and by about 0.3 e at most, in perchlorates, where our DFT code's match a calculation with all the electrons."}, "notes": ["Sites are numbered by element in the order of the structure's list, and are given only where an element's atoms differ by 0.05 e or more.", "A Bader charge is not an oxidation state: in a salt it's usually smaller, and in an alloy it also counts how the atoms share the space.", "Our own script averages the atoms' charges, and gives any maximum of the density on a bond between two like atoms of a non-metal or metalloid to those atoms.", "Electrons between the atoms, as in an electride, count as an atom's unless the density has a maximum there.", "The values leave out spin–orbit coupling.", "The remaining notes are on the crystal's structure and ground state.", "r²SCAN can choose the wrong magnetic order in a metal."], "caution": "The crystal's structure or ground state is in some doubt; see the notes after the results.", "values": {"mean_charges_e": {"Gd": 1.62, "Pt": -1.32, "Ge": -0.15}, "charges_of_unlike_sites_e": {"Gd1": 1.67, "Gd2": 1.57, "Ge1": -0.13, "Ge2": -0.61, "Ge3": 0.07}, "mean_basin_volumes_Å3": {"Gd": 17.6, "Pt": 23.0, "Ge": 18.8}}, "structure": {"cell": {"a": 4.356, "b": 8.728, "c": 16.454}, "sites": [["Gd", "4g", 0, 0.2392, 0], ["Gd", "4i", 0, 0, 0.2016], ["Pt", "8l", 0, 0.247, 0.3514], ["Ge", "4i", 0, 0, 0.4271], ["Ge", "4j", 0.5, 0, 0.074], ["Ge", "8l", 0, 0.3494, 0.2006]], "relaxed_in": "r²SCAN", "starting_structure": "a calculated one from the Open Quantum Materials Database"}, "ground_state": {"method": "r²SCAN", "program": "our DFT code", "energy_above_hull_meV_per_atom": 0, "magnetic_order": "antiferromagnetic", "kind_of_order_is_decided_in_this_method": false}, "notes_on_the_results": {"notes": ["The remaining notes are on the crystal's structure and ground state.", "The magnetic order is undecided, since the lowest states are too close to rank with confidence."]}, "run_times": {"this_property": ["Our DFT code, r²SCAN single point with Bader charges (32 atoms, 144 k-points, spin-polarised): 4.8 min on 16 vCPUs (AMD EPYC)."]}}